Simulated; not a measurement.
{"material": "amorphous Zr₀.₇Ca₀.₃O₁.₇ on Si₃Ge", "family": "amorphous insulators on silicon, germanium and other cubic channels", "design": {"channel": "Si3Ge", "host": "Zr", "guest": "Ca", "share": 0.3, "nitrogen": 0}, "what": "one periodic stack of amorphous Zr₀.₇Ca₀.₃O₁.₇ and Si₃Ge(001), with two interfaces", "formula": "Ca13Zr30Ge24O89Si64", "method": "A stack is periodic, with two abrupt interfaces on Si₃Ge(001), and has no native oxide, interlayer, hydrogen or fixed charge. The insulator has just enough extra anions to take the electrons of the faces' cut bonds. The channel is an unstrained, ordered cell of eight atoms, and not a random alloy. The insulator was melted and quenched between the faces by the learned potential PET-MAD, with every mass set to 25 u, under restraints that keep the channel whole, its back bonds free of anions, the anions apart and the film unpolarised. Then r²SCAN relaxed it for up to about eight steps at one k-point, with the channel's inner planes held, and lined up the two sides by the potentials at their atoms. The insulator's edges are medians over 6 cells of the glass alone, which PET-MAD quenched and r²SCAN relaxed. They are from PBE0 with 1/ε∞ of exact exchange, in one snapshot of PET-MAD's zero-point and 300 K vibrations. The channel's edges are HSE06's at r²SCAN's lattice, with the valence edge raised as spin–orbit coupling raises r²SCAN's. The code is our DFT code, but for the channel's lattice and spin–orbit shift and the glass's ε∞, which are VASP's.", "check_against_measurements": {"summary": "This method failed its check, against internal photoemission from one group on 12 channels and photoemission from seven groups on silicon. Between channels, a change in the insulator's conduction edge over the channel's valence edge was 0.68 eV off (root mean square), where 0.5 was allowed and predicting no change gives 0.70. A change of insulator was 0.69 eV off for electrons, against 0.64, and 0.87 for holes, against 0.92. Without silica, both were about twice as far off as predicting no change. Against internal photoemission, the conduction edges of insulators other than silica lay 0.5 eV too low on silicon, on average, and 0.5 eV too high on germanium. Barriers for holes were 0.7 eV too high on average, and Al₂O₃'s and HfO₂'s on silicon 0.9 to 2.3 eV too high. Nine of the alloy channels weren't compared, SiGe among them. The channel's gap, which the barrier for electrons subtracts, is unchecked, as are the density, the permittivity and the bonds.", "properties": {}}, "caveats": ["The potential feels no long-range field, and it sets where the ions near the interface end up, and so the interface's dipole. Melting eight pairs again in r²SCAN moved their mean barriers by up to 0.7 eV, and the standard errors leave that out.", "A stack has a gap if r²SCAN gives it over 0.3 eV at its one k-point. The others are averaged in, and the mean is unsound if they are the majority.", "By our own rule, a cell is partly crystallised if its cations' strongest Bragg peak is over half a perfect crystal's. Glassy ones have 0.15 to 0.4 of it, and some lie between.", "The hybrid's gaps of these glasses can miss those of real films by about 2 eV either way. Silica's is 9.9 eV against a measured 8.9 (Afanas'ev and Stesmans, 2000)."], "against_photoemission": "This very pair wasn't compared. In the check's ZrO₂ on Si, the insulator's conduction edge over the channel's valence edge is 0.57 eV below the median of 3 series of measurements (whose values span 1.0 eV), and the barrier for holes is 0.30 eV above the median of 3 series of measurements (whose values span 0.6 eV). This design may miss by another amount.", "this_stack": {"electron_barrier_ev": null, "hole_barrier_ev": null, "r2scan_gap_at_one_k_point_ev": 1.15}, "mean_of_all_stacks": {"electron_barrier_ev": null, "hole_barrier_ev": null, "percent_with_a_gap": 90.0}, "partly_crystallised": false, "strongest_bragg_peak_of_the_cations": 0.21, "mean_atom_of_the_channel_faces": {"bonds_to_insulator_anions": 2.0, "bonds_to_insulator_cations": 0.0, "bonds_along_the_face": 0.0, "share_with_under_four_bonds": 0.0}, "largest_force_left_ev_angstrom": 0.098, "quench_ps": 13.8, "structure_from_learned_potential": {"lattice_angstrom": [[10.99, 0.0, 0.0], [0.0, 10.99, 0.0], [0.0, 0.0, 31.976]], "sites_fractional": [["Si", 0.9942, 0.9755, 0.4323], ["Si", 0.2877, 0.2552, 0.4328], ["Si", 0.9967, 0.4747, 0.4326], ["Si", 0.2783, 0.7867, 0.4313], ["Si", 0.4897, 0.0023, 0.4301], ["Si", 0.7833, 0.2773, 0.4321], ["Si", 0.478, 0.4753, 0.4351], ["Si", 0.7831, 0.7728, 0.4329], ["Ge", 0.1344, 0.3622, 0.3906], ["Si", 0.3884, 0.1324, 0.3836], ["Ge", 0.13, 0.8744, 0.3855], ["Si", 0.3806, 0.6285, 0.3926], ["Ge", 0.6284, 0.3768, 0.3907], ["Si", 0.8855, 0.1267, 0.3913], ["Ge", 0.6302, 0.8752, 0.3915], ["Si", 0.8879, 0.6255, 0.3909], ["Si", 0.0041, 0.2476, 0.3451], ["Ge", 0.2544, 0.0067, 0.3429], ["Si", 0.0019, 0.7483, 0.344], ["Ge", 0.2512, 0.5037, 0.3467], ["Si", 0.5093, 0.2569, 0.3428], ["Ge", 0.7536, 0.005, 0.346], ["Si", 0.5028, 0.7495, 0.3463], ["Ge", 0.7534, 0.5062, 0.346], ["Si", 0.1236, 0.1264, 0.3007], ["Si", 0.3764, 0.3736, 0.3007], ["Si", 0.1236, 0.6264, 0.3007], ["Si", 0.3764, 0.8736, 0.3007], ["Si", 0.6236, 0.1264, 0.3007], ["Si", 0.8764, 0.3736, 0.3007], ["Si", 0.6236, 0.6264, 0.3007], ["Si", 0.8764, 0.8736, 0.3007], ["Si", 0.9986, 0.0014, 0.2587], ["Si", 0.2514, 0.2486, 0.2587], ["Si", 0.9986, 0.5014, 0.2587], ["Si", 0.2514, 0.7486, 0.2587], ["Si", 0.4986, 0.0014, 0.2587], ["Si", 0.7514, 0.2486, 0.2587], ["Si", 0.4986, 0.5014, 0.2587], ["Si", 0.7514, 0.7486, 0.2587], ["Ge", 0.1236, 0.3736, 0.2158], ["Si", 0.3764, 0.1264, 0.2158], ["Ge", 0.1236, 0.8736, 0.2158], ["Si", 0.3764, 0.6264, 0.2158], ["Ge", 0.6236, 0.3736, 0.2158], ["Si", 0.8764, 0.1264, 0.2158], ["Ge", 0.6236, 0.8736, 0.2158], ["Si", 0.8764, 0.6264, 0.2158], ["Si", 0.9986, 0.2486, 0.1718], ["Ge", 0.2514, 0.0014, 0.1718], ["Si", 0.9986, 0.7486, 0.1718], ["Ge", 0.2514, 0.5014, 0.1718], ["Si", 0.4986, 0.2486, 0.1718], ["Ge", 0.7514, 0.0014, 0.1718], ["Si", 0.4986, 0.7486, 0.1718], ["Ge", 0.7514, 0.5014, 0.1718], ["Si", 0.1236, 0.1264, 0.1289], ["Si", 0.3764, 0.3736, 0.1289], ["Si", 0.1236, 0.6264, 0.1289], ["Si", 0.3764, 0.8736, 0.1289], ["Si", 0.6236, 0.1264, 0.1289], ["Si", 0.8764, 0.3736, 0.1289], ["Si", 0.6236, 0.6264, 0.1289], ["Si", 0.8764, 0.8736, 0.1289], ["Si", 0.9998, 0.0006, 0.0837], ["Si", 0.2497, 0.2489, 0.0864], ["Si", 0.0015, 0.4997, 0.0881], ["Si", 0.244, 0.7564, 0.0847], ["Si", 0.5019, 0.9953, 0.0869], ["Si", 0.7489, 0.2491, 0.0879], ["Si", 0.4936, 0.5053, 0.0853], ["Si", 0.7517, 0.748, 0.0858], ["Ge", 0.1123, 0.3656, 0.0437], ["Si", 0.3781, 0.1226, 0.0463], ["Ge", 0.1199, 0.8776, 0.0349], ["Si", 0.3667, 0.6321, 0.042], ["Ge", 0.6172, 0.3689, 0.0453], ["Si", 0.8726, 0.1305, 0.0436], ["Ge", 0.6171, 0.8606, 0.0411], ["Si", 0.8875, 0.6296, 0.0453], ["Si", 0.9729, 0.2635, 0.9968], ["Ge", 0.2791, 0.9959, 0.9934], ["Si", 0.0068, 0.7303, 0.9925], ["Ge", 0.2161, 0.5173, 0.0019], ["Si", 0.5076, 0.231, 0.0019], ["Ge", 0.7271, 0.017, 0.0023], ["Si", 0.4729, 0.7599, 0.9942], ["Ge", 0.7754, 0.4772, 0.009], ["O", 0.1996, 0.503, 0.7787], ["Zr", 0.5597, 0.9005, 0.7479], ["Zr", 0.1428, 0.4962, 0.5322], ["O", 0.0994, 0.6634, 0.5569], ["Zr", 0.1425, 0.7412, 0.6546], ["Ca", 0.9936, 0.8774, 0.8137], ["O", 0.6235, 0.0446, 0.7028], ["O", 0.4874, 0.2798, 0.5495], ["O", 0.1591, 0.0412, 0.704], ["Ca", 0.4953, 0.0896, 0.9249], ["Zr", 0.6426, 0.5883, 0.9126], ["O", 0.1914, 0.8928, 0.5438], ["O", 0.9372, 0.7705, 0.9499], ["O", 0.527, 0.0696, 0.4727], ["O", 0.7152, 0.5517, 0.9659], ["O", 0.0827, 0.7666, 0.7148], ["O", 0.2587, 0.4591, 0.9536], ["O", 0.649, 0.0333, 0.5536], ["O", 0.6755, 0.757, 0.8845], ["Zr", 0.635, 0.1222, 0.8288], ["Ca", 0.988, 0.558, 0.893], ["O", 0.4224, 0.4901, 0.7975], ["Zr", 0.0497, 0.0725, 0.6496], ["Zr", 0.2514, 0.9898, 0.4967], ["O", 0.4378, 0.2671, 0.9603], ["O", 0.6187, 0.8722, 0.6162], ["O", 0.7552, 0.6635, 0.6425], ["O", 0.7089, 0.4981, 0.7942], ["Zr", 0.0884, 0.1419, 0.753], ["O", 0.4011, 0.9836, 0.7271], ["Zr", 0.8826, 0.6251, 0.5925], ["O", 0.6153, 0.763, 0.7096], ["O", 0.0148, 0.2826, 0.7908], ["O", 0.9149, 0.7426, 0.8612], ["Ca", 0.335, 0.6057, 0.9141], ["O", 0.4074, 0.3338, 0.6284], ["Zr", 0.8385, 0.3659, 0.79], ["O", 0.5038, 0.6866, 0.9516], ["O", 0.8849, 0.3813, 0.4449], ["O", 0.109, 0.6295, 0.9772], ["Zr", 0.6088, 0.178, 0.5194], ["O", 0.7289, 0.2254, 0.4748], ["O", 0.9524, 0.0309, 0.7666], ["Zr", 0.8406, 0.3361, 0.6877], ["Ca", 0.0174, 0.8093, 0.5151], ["O", 0.3958, 0.7621, 0.7689], ["O", 0.9621, 0.4686, 0.5569], ["Ca", 0.3111, 0.9805, 0.6544], ["O", 0.3919, 0.8775, 0.9797], ["O", 0.5365, 0.5331, 0.4773], ["O", 0.5038, 0.229, 0.7981], ["O", 0.8641, 0.4046, 0.629], ["O", 0.87, 0.9683, 0.6772], ["O", 0.0678, 0.9964, 0.4763], ["O", 0.6987, 0.5797, 0.5606], ["Zr", 0.8974, 0.3069, 0.579], ["Zr", 0.4933, 0.9428, 0.5749], ["O", 0.6084, 0.1257, 0.9859], ["O", 0.2989, 0.7938, 0.6872], ["Zr", 0.4625, 0.3601, 0.847], ["O", 0.309, 0.5705, 0.5337], ["O", 0.6185, 0.9878, 0.8732], ["O", 0.6662, 0.2944, 0.662], ["Ca", 0.5604, 0.5981, 0.7565], ["O", 0.4832, 0.9848, 0.8052], ["Zr", 0.3258, 0.4063, 0.7417], ["O", 0.9845, 0.6539, 0.6446], ["O", 0.1031, 0.9045, 0.633], ["O", 0.1959, 0.5603, 0.8595], ["Ca", 0.6026, 0.4058, 0.5956], ["Zr", 0.8079, 0.0652, 0.7275], ["O", 0.2944, 0.3145, 0.859], ["O", 0.2849, 0.068, 0.9447], ["O", 0.2179, 0.7801, 0.4772], ["Zr", 0.3736, 0.1187, 0.7704], ["O", 0.8763, 0.3702, 0.9826], ["Zr", 0.1367, 0.3849, 0.829], ["O", 0.7262, 0.7262, 0.477], ["Ca", 0.9177, 0.1929, 0.8922], ["Ca", 0.0331, 0.5948, 0.7541], ["O", 0.2121, 0.0193, 0.7825], ["Zr", 0.3273, 0.2241, 0.5815], ["Zr", 0.2941, 0.6451, 0.8131], ["O", 0.2225, 0.4473, 0.6937], ["O", 0.464, 0.09, 0.6238], ["Zr", 0.6049, 0.6564, 0.5162], ["O", 0.6306, 0.7588, 0.7993], ["O", 0.1975, 0.3339, 0.5584], ["O", 0.0312, 0.2039, 0.9561], ["O", 0.3786, 0.3682, 0.4479], ["O", 0.2422, 0.2561, 0.7742], ["O", 0.7704, 0.9738, 0.9514], ["O", 0.4129, 0.2354, 0.7183], ["Zr", 0.5317, 0.1816, 0.6734], ["O", 0.7711, 0.2447, 0.7414], ["O", 0.2012, 0.1413, 0.6226], ["Zr", 0.3543, 0.4967, 0.6509], ["O", 0.9168, 0.9914, 0.8735], ["O", 0.7362, 0.2825, 0.5586], ["O", 0.8925, 0.8696, 0.448], ["O", 0.8757, 0.7867, 0.5682], ["O", 0.3646, 0.0613, 0.5447], ["O", 0.9669, 0.195, 0.6977], ["Zr", 0.8354, 0.8661, 0.9051], ["Zr", 0.2809, 0.7295, 0.5614], ["O", 0.5554, 0.2244, 0.8754], ["O", 0.4495, 0.5032, 0.7068], ["O", 0.5044, 0.5777, 0.6245], ["O", 0.163, 0.7578, 0.7932], ["O", 0.3954, 0.7369, 0.8597], ["O", 0.4822, 0.7852, 0.5356], ["O", 0.5011, 0.4965, 0.8875], ["O", 0.9316, 0.139, 0.6045], ["O", 0.8849, 0.4566, 0.7285], ["O", 0.7818, 0.2328, 0.8322], ["O", 0.3706, 0.9105, 0.4449], ["O", 0.0477, 0.35, 0.8805], ["Ca", 0.8685, 0.7598, 0.6969], ["O", 0.0701, 0.5168, 0.4741], ["Zr", 0.2408, 0.8543, 0.7427], ["Zr", 0.5407, 0.8369, 0.8456], ["Zr", 0.8002, 0.6458, 0.8211], ["O", 0.2526, 0.1658, 0.4709], ["O", 0.3675, 0.8416, 0.6052], ["O", 0.9497, 0.5065, 0.8156], ["Zr", 0.5916, 0.7209, 0.6473], ["Ca", 0.2275, 0.2681, 0.9311], ["O", 0.8789, 0.7274, 0.7725], ["Ca", 0.7993, 0.958, 0.6001], ["O", 0.2517, 0.6235, 0.62], ["O", 0.7025, 0.9976, 0.7761], ["O", 0.7821, 0.536, 0.8792]]}, "structure_after_r2scan": {"lattice_angstrom": [[10.99, 0.0, 0.0], [0.0, 10.99, 0.0], [0.0, 0.0, 31.976]], "sites_fractional": [["Si", 0.9936, 0.974, 0.4328], ["Si", 0.2869, 0.2515, 0.4314], ["Si", 0.9942, 0.4741, 0.4323], ["Si", 0.2755, 0.7855, 0.4291], ["Si", 0.4886, 0.9998, 0.4284], ["Si", 0.7819, 0.2768, 0.4308], ["Si", 0.4754, 0.473, 0.4331], ["Si", 0.7824, 0.7717, 0.4323], ["Ge", 0.1322, 0.3614, 0.3908], ["Si", 0.3886, 0.1311, 0.3828], ["Ge", 0.1281, 0.8756, 0.3847], ["Si", 0.3796, 0.627, 0.3917], ["Ge", 0.6275, 0.3757, 0.3898], ["Si", 0.886, 0.1264, 0.3917], ["Ge", 0.6304, 0.8736, 0.391], ["Si", 0.8877, 0.6254, 0.391], ["Si", 0.0034, 0.2468, 0.3447], ["Ge", 0.2544, 0.0069, 0.3422], ["Si", 0.0007, 0.7478, 0.3435], ["Ge", 0.2505, 0.5021, 0.3462], ["Si", 0.5086, 0.256, 0.3421], ["Ge", 0.7543, 0.005, 0.3458], ["Si", 0.5025, 0.7487, 0.3457], ["Ge", 0.7539, 0.5062, 0.3454], ["Si", 0.1236, 0.1264, 0.3007], ["Si", 0.3764, 0.3736, 0.3007], ["Si", 0.1236, 0.6264, 0.3007], ["Si", 0.3764, 0.8736, 0.3007], ["Si", 0.6236, 0.1264, 0.3007], ["Si", 0.8764, 0.3736, 0.3007], ["Si", 0.6236, 0.6264, 0.3007], ["Si", 0.8764, 0.8736, 0.3007], ["Si", 0.9986, 0.0014, 0.2587], ["Si", 0.2514, 0.2486, 0.2587], ["Si", 0.9986, 0.5014, 0.2587], ["Si", 0.2514, 0.7486, 0.2587], ["Si", 0.4986, 0.0014, 0.2587], ["Si", 0.7514, 0.2486, 0.2587], ["Si", 0.4986, 0.5014, 0.2587], ["Si", 0.7514, 0.7486, 0.2587], ["Ge", 0.1236, 0.3736, 0.2158], ["Si", 0.3764, 0.1264, 0.2158], ["Ge", 0.1236, 0.8736, 0.2158], ["Si", 0.3764, 0.6264, 0.2158], ["Ge", 0.6236, 0.3736, 0.2158], ["Si", 0.8764, 0.1264, 0.2158], ["Ge", 0.6236, 0.8736, 0.2158], ["Si", 0.8764, 0.6264, 0.2158], ["Si", 0.9986, 0.2486, 0.1718], ["Ge", 0.2514, 0.0014, 0.1718], ["Si", 0.9986, 0.7486, 0.1718], ["Ge", 0.2514, 0.5014, 0.1718], ["Si", 0.4986, 0.2486, 0.1718], ["Ge", 0.7514, 0.0014, 0.1718], ["Si", 0.4986, 0.7486, 0.1718], ["Ge", 0.7514, 0.5014, 0.1718], ["Si", 0.1236, 0.1264, 0.1289], ["Si", 0.3764, 0.3736, 0.1289], ["Si", 0.1236, 0.6264, 0.1289], ["Si", 0.3764, 0.8736, 0.1289], ["Si", 0.6236, 0.1264, 0.1289], ["Si", 0.8764, 0.3736, 0.1289], ["Si", 0.6236, 0.6264, 0.1289], ["Si", 0.8764, 0.8736, 0.1289], ["Si", 0.9987, 0.0017, 0.0838], ["Si", 0.2497, 0.2485, 0.0865], ["Si", 0.0009, 0.4997, 0.0879], ["Si", 0.2433, 0.7562, 0.0847], ["Si", 0.5024, 0.994, 0.0868], ["Si", 0.7471, 0.2508, 0.0872], ["Si", 0.4944, 0.5045, 0.0855], ["Si", 0.7516, 0.7481, 0.0856], ["Ge", 0.1119, 0.3645, 0.0433], ["Si", 0.3784, 0.1225, 0.0468], ["Ge", 0.1179, 0.8785, 0.0349], ["Si", 0.3656, 0.6298, 0.0425], ["Ge", 0.6168, 0.372, 0.0435], ["Si", 0.8708, 0.1305, 0.0431], ["Ge", 0.6181, 0.8598, 0.0398], ["Si", 0.8862, 0.6293, 0.0448], ["Si", 0.97, 0.2646, 0.9967], ["Ge", 0.2796, 0.9942, 0.9949], ["Si", 0.0068, 0.7301, 0.9929], ["Ge", 0.2149, 0.5169, 0.002], ["Si", 0.5065, 0.2299, 0.0022], ["Ge", 0.7265, 0.0179, 0.0013], ["Si", 0.4687, 0.7579, 0.9951], ["Ge", 0.7749, 0.4809, 0.0074], ["O", 0.1825, 0.4977, 0.7768], ["Zr", 0.5489, 0.9019, 0.7464], ["Zr", 0.1427, 0.4956, 0.5325], ["O", 0.1097, 0.663, 0.5558], ["Zr", 0.1233, 0.7367, 0.6546], ["Ca", 0.9741, 0.8735, 0.8118], ["O", 0.6072, 0.0448, 0.7023], ["O", 0.4847, 0.2781, 0.5496], ["O", 0.1488, 0.0476, 0.7019], ["Ca", 0.4884, 0.087, 0.9259], ["Zr", 0.6278, 0.585, 0.9125], ["O", 0.2067, 0.8841, 0.5447], ["O", 0.9353, 0.7711, 0.9504], ["O", 0.524, 0.0666, 0.4715], ["O", 0.7223, 0.5558, 0.9624], ["O", 0.0644, 0.7645, 0.7145], ["O", 0.2519, 0.4563, 0.9532], ["O", 0.6471, 0.0331, 0.5519], ["O", 0.6615, 0.7535, 0.8833], ["Zr", 0.6198, 0.1197, 0.828], ["Ca", 0.9667, 0.5453, 0.89], ["O", 0.4058, 0.4838, 0.7967], ["Zr", 0.0446, 0.0731, 0.648], ["Zr", 0.252, 0.983, 0.4951], ["O", 0.4341, 0.265, 0.9606], ["O", 0.6241, 0.8742, 0.6136], ["O", 0.7309, 0.6625, 0.6401], ["O", 0.691, 0.4966, 0.7916], ["Zr", 0.0726, 0.1401, 0.7514], ["O", 0.3856, 0.9755, 0.7265], ["Zr", 0.8603, 0.6193, 0.5935], ["O", 0.593, 0.7645, 0.7068], ["O", 0.0001, 0.2837, 0.7873], ["O", 0.8997, 0.7354, 0.8603], ["Ca", 0.3194, 0.6064, 0.9147], ["O", 0.4051, 0.3232, 0.6297], ["Zr", 0.8224, 0.3645, 0.7892], ["O", 0.4955, 0.6822, 0.9522], ["O", 0.881, 0.3824, 0.4447], ["O", 0.1119, 0.6329, 0.9775], ["Zr", 0.6044, 0.1776, 0.5175], ["O", 0.7244, 0.2236, 0.473], ["O", 0.9371, 0.0288, 0.764], ["Zr", 0.8294, 0.3374, 0.6863], ["Ca", 0.0223, 0.8042, 0.5161], ["O", 0.3734, 0.7483, 0.7676], ["O", 0.9622, 0.4701, 0.5586], ["Ca", 0.3034, 0.9713, 0.6535], ["O", 0.3913, 0.8771, 0.9797], ["O", 0.534, 0.5303, 0.4755], ["O", 0.4876, 0.2228, 0.7978], ["O", 0.8421, 0.4066, 0.6267], ["O", 0.8557, 0.9683, 0.6753], ["O", 0.0663, 0.9934, 0.4776], ["O", 0.6909, 0.5737, 0.5588], ["Zr", 0.8906, 0.3085, 0.5776], ["Zr", 0.4958, 0.9429, 0.5738], ["O", 0.6074, 0.1261, 0.9851], ["O", 0.2796, 0.7899, 0.6865], ["Zr", 0.4483, 0.3574, 0.847], ["O", 0.3145, 0.5662, 0.5347], ["O", 0.6003, 0.9855, 0.872], ["O", 0.6559, 0.2894, 0.6613], ["Ca", 0.5409, 0.5973, 0.755], ["O", 0.468, 0.9784, 0.8036], ["Zr", 0.3095, 0.3993, 0.7409], ["O", 0.9653, 0.6503, 0.645], ["O", 0.0936, 0.9017, 0.6319], ["O", 0.1793, 0.55, 0.8587], ["Ca", 0.5983, 0.4044, 0.5951], ["Zr", 0.7929, 0.0665, 0.725], ["O", 0.281, 0.3082, 0.8594], ["O", 0.2794, 0.0638, 0.9455], ["O", 0.2132, 0.7818, 0.4749], ["Zr", 0.3575, 0.112, 0.7697], ["O", 0.875, 0.3719, 0.9815], ["Zr", 0.1259, 0.3764, 0.8279], ["O", 0.7237, 0.7245, 0.4763], ["Ca", 0.9051, 0.1826, 0.894], ["Ca", 0.0142, 0.5948, 0.7549], ["O", 0.1951, 0.0133, 0.7807], ["Zr", 0.3261, 0.2182, 0.5804], ["Zr", 0.2763, 0.6383, 0.8125], ["O", 0.2108, 0.4315, 0.6914], ["O", 0.4564, 0.0832, 0.6227], ["Zr", 0.6, 0.6537, 0.5142], ["O", 0.6127, 0.7575, 0.7981], ["O", 0.2004, 0.3357, 0.56], ["O", 0.026, 0.2052, 0.9552], ["O", 0.3768, 0.3659, 0.4463], ["O", 0.2276, 0.2511, 0.7751], ["O", 0.7668, 0.9771, 0.9494], ["O", 0.3966, 0.2284, 0.7182], ["Zr", 0.5158, 0.1846, 0.6717], ["O", 0.758, 0.2461, 0.7395], ["O", 0.1967, 0.1338, 0.6203], ["Zr", 0.3436, 0.4881, 0.6502], ["O", 0.9035, 0.9835, 0.872], ["O", 0.7322, 0.2821, 0.5558], ["O", 0.8913, 0.8686, 0.4478], ["O", 0.8721, 0.7783, 0.5675], ["O", 0.3654, 0.059, 0.5434], ["O", 0.9538, 0.1948, 0.6954], ["Zr", 0.8283, 0.8585, 0.9052], ["Zr", 0.289, 0.7209, 0.5641], ["O", 0.5432, 0.2229, 0.8749], ["O", 0.4336, 0.4968, 0.7059], ["O", 0.4902, 0.5733, 0.6229], ["O", 0.1438, 0.7508, 0.7932], ["O", 0.3779, 0.7329, 0.8586], ["O", 0.4804, 0.784, 0.535], ["O", 0.4844, 0.4947, 0.8871], ["O", 0.9284, 0.1418, 0.6025], ["O", 0.87, 0.459, 0.727], ["O", 0.767, 0.2294, 0.8305], ["O", 0.369, 0.9083, 0.4429], ["O", 0.0252, 0.3414, 0.8763], ["Ca", 0.846, 0.7566, 0.6954], ["O", 0.0672, 0.514, 0.4746], ["Zr", 0.2256, 0.8461, 0.7429], ["Zr", 0.5242, 0.8333, 0.8453], ["Zr", 0.7793, 0.6435, 0.8201], ["O", 0.2529, 0.1613, 0.4698], ["O", 0.3918, 0.8241, 0.61], ["O", 0.929, 0.5065, 0.8143], ["Zr", 0.565, 0.7285, 0.6438], ["Ca", 0.2251, 0.2633, 0.9331], ["O", 0.8585, 0.7267, 0.7714], ["Ca", 0.8001, 0.957, 0.5975], ["O", 0.2412, 0.6209, 0.6221], ["O", 0.6904, 0.9973, 0.7748], ["O", 0.7602, 0.5299, 0.8758]]}, "definitions": "The barrier for holes is the channel's valence edge less the insulator's, and that for electrons is the insulator's conduction edge less the channel's. By our own rule, the glass's valence edge passes over one filled level for every 20 anions, which in oxides usually puts it 0.2 to 0.7 eV under the highest, and with nitrogen can put it further. Its conduction edge passes over up to as many empty levels that are spread over fewer than ten atoms.", "notes_on_the_results": {"why_null": "On silicon, melts by this potential put the conduction edges of Al₂O₃, AlN and ZrO₂ 0.9 to 1.7 eV below those from internal photoemission. Si₃Ge wasn't compared, but its faces are mostly silicon, so its barriers are left null too where the cations are mostly Al or mostly Zr."}, "run_times": ["r²SCAN and HSE06 on the channel's crystal in our DFT code (8 atoms): 120 s on 16 vCPUs (Intel Xeon).", "melt, quench and vibrations of the glass with PET-MAD, 6 runs (100 atoms): 851 to 1,569 s each on 4 vCPUs (AMD EPYC, Intel Xeon).", "r²SCAN relaxation of the glass in our DFT code, 6 runs (100 atoms): 178 to 319 s each on 16 vCPUs (Intel Xeon).", "levels of the glass in our DFT code, once with HSE06 and twice with dielectric-dependent PBE0, 6 runs (100 atoms): 159 to 782 s each on 16 vCPUs (AMD EPYC, Intel Xeon).", "melt and quench of the insulator on the channel with PET-MAD, 10 runs (220 atoms): 408 to 1,580 s each on 16 vCPUs (AMD EPYC, Intel Xeon).", "r²SCAN relaxation of the stack in our DFT code, 10 runs (220 atoms): 159 to 404 s each on 16 vCPUs (AMD EPYC, Intel Xeon)."]}